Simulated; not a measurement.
{"formula": "CaO", "space_group": "Fm-3m", "property": "relaxed structure and ground state", "method": {"name": "revPBE", "program": "dft", "in_general": "The crystal is relaxed with density functional theory in a plane-wave PAW code, using revPBE, a GGA functional, with spin. DFT starts from a learned potential's guess (PET-MAD or PET-OMat) where that lies near the starting structure, and from the starting structure too where the guess goes far. A few collinear magnetic orders are tried wherever a moment survives, and the relaxation keeps the starting symmetry unless such an order lowers it. All this is at 0 K, for perfectly ordered crystals, without zero-point energy, spin–orbit coupling, a Hubbard U or long-range dispersion forces."}, "values": {"volume_Å3_per_atom": 14.48, "density_g_per_cm3": 3.22, "formation_energy_eV_per_atom": -2.781, "band_gap_eV": 3.74, "least_direct_gap_eV": 4.12, "magnetic_order": "none"}, "structure": {"cell": {"a": 4.874}, "sites": [["Ca", "4a", 0, 0, 0], ["O", "4b", 0.5, 0.5, 0.5]], "relaxed_in": "revPBE", "starting_structure": "a measured one from the Crystallography Open Database", "before_relaxation": {"space_group": "Fm-3m", "cell": {"a": 4.811}, "sites": [["Ca", "4a", 0, 0, 0], ["O", "4b", 0.5, 0.5, 0.5]]}}, "measured": ["Measured at 300 K: a = 4.811 Å (Fiquet et al., Physics and Chemistry of Minerals, 1999; COD 9006712). The relaxed volume is 4.0% larger."], "notes_on_the_results": {"notes": ["Relaxed CaO: space group Fm-3m, 2 atoms in the primitive cell, 14.48 Å³ per atom, 3.22 g/cm³", "Neighbours: Ca has 6 O at 2.44 Å [CaO₆ octahedron]. O has 6 Ca at 2.44 Å. The shortest Ca–Ca distance is 3.45 Å.", "Formation energy: −2.781 eV per atom, from fcc Ca (space group Fm-3m) and O₂ molecules.", "Magnetism: no moments survive from a start with parallel spins.", "Band gap (revPBE): 3.74 eV, indirect, from Γ to X. The least direct gap is 4.12 eV, at X."]}, "run_times": {"this_calculation": ["revPBE single point, 2 runs (2 atoms): 1 s (11×11×11 k-mesh) and 2 s (7×7×7 k-mesh, spin-polarised) on 4 vCPUs (Intel Xeon).", "revPBE relaxation (2 atoms, 7×7×7 k-mesh, 5 steps): 1 s on 4 vCPUs (Intel Xeon).", "revPBE single point with band energies, 2 runs (2 atoms, 7×7×7 k-mesh): 1 s (bands at 5 k-points) and 3 s (bands at 73 k-points) on 4 vCPUs (Intel Xeon).", "Together these used 32 vCPU-seconds."]}}